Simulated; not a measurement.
{"material": "amorphous Si₀.₇Zr₀.₃O₂ on monolayer MoS₂", "family": "amorphous insulators on monolayer channels", "design": {"channel": "MoS2", "host": "Si", "guest": "Zr", "share": 0.3, "nitrogen": 0}, "what": "one periodic stack of amorphous Si₀.₇Zr₀.₃O₂ and monolayer MoS₂, with two interfaces", "formula": "Mo12Zr12H8O84S24Si28", "method": "A stack is periodic, with one perfect trigonal prismatic sheet of 12 formula units between the two faces of a film of the insulator. The film was melted and quenched alone by the learned potential PET-MAD, with every mass set to 25 u, and four hydrogens on each face, which extra anions balance (two H₂O in an oxide). Restraints kept it within 21 Å, the anions apart, and each hydrogen on an anion near its face. That potential, with D3's dispersion, laid the sheet on the film and set the stack's height. Then r²SCAN+rVV10 relaxed its atoms for up to about eight steps at Γ, and r²SCAN at one other k-point lined up the sheet and the film's middle by the potentials at their atoms. The insulator's edges are medians over 6 cells of the glass alone, which PET-MAD quenched and r²SCAN relaxed. They are from PBE0 with 1/ε∞ of exact exchange, in one snapshot of PET-MAD's zero-point and 300 K vibrations. The sheet is cut from the 2H crystal, as r²SCAN+rVV10 relaxes that. Its edges are the free sheet's in HSE06, each moved as spin–orbit coupling moves r²SCAN's. The code is our DFT code, but for the crystal, the spin–orbit shifts and the glass's ε∞, which are VASP's.", "check_against_measurements": {"summary": "This method failed its check, against 20 barriers for holes by photoemission on MoS₂ and WS₂ of one or more layers. A change of insulator was 1.31 eV off (root mean square), where 0.5 was allowed and predicting no change gives 1.28. The values were 1.0 eV off, and the worst, one each of TiO₂ and ZnO, 2.5 eV. Three changes of channel on silica were 0.95 eV off, against 0.57. Six conduction edges by internal photoemission were from 0.4 eV too low to 1.4 eV too high. These figures are from before hydrogen was tethered to the anions in the melt. The channel's gap, which the barrier for electrons subtracts, is unchecked, as are the density, the permittivity and the bonds.", "properties": {}}, "caveats": ["The barriers rest on the dipoles of the film's faces, which the potential and the assumed amount of hydrogen set, and the standard errors leave that out. The potential feels no long-range field, and nothing keeps a film unpolarised. So a stack's barriers are for the film's middle, between faces whose own can differ by 2 eV. An insulator that is grown on a sheet may meet it quite differently, and its screening of the sheet's gap isn't included.", "A stack has a gap if r²SCAN gives it over 0.3 eV at its one k-point. The others are averaged in, and the mean is unsound if they are the majority.", "By our own rule, a cell is partly crystallised if its cations' strongest Bragg peak is over half a perfect crystal's. Glassy ones have 0.15 to 0.4 of it, and some lie between.", "The hybrid's gaps of these glasses can miss those of real films by about 2 eV either way. Silica's is 9.9 eV against a measured 8.9 (Afanas'ev and Stesmans, 2000).", "The quick quench leaves defects in some films, such as molecules of water, or silicon with under four anions."], "against_photoemission": "This very pair wasn't compared. In the check's SiO₂ on monolayer MoS₂, the insulator's conduction edge over the channel's valence edge is 1.41 eV above one group's measured value. In the check's SiO₂ on multilayer MoS₂, the insulator's conduction edge over the channel's valence edge is 0.97 eV above one group's measured value. This design may miss by another amount.", "this_stack": {"electron_barrier_ev": 3.771, "hole_barrier_ev": 2.335, "r2scan_gap_at_one_k_point_ev": 2.126}, "mean_of_all_stacks": {"electron_barrier_ev": 2.705, "hole_barrier_ev": 3.397, "percent_with_a_gap": 100.0}, "partly_crystallised": false, "strongest_bragg_peak_of_the_cations": 0.246, "closest_pair_across_without_hydrogen": {"atoms": "S–O", "angstrom": 3.07}, "hydrogens_on_no_anion": 0, "oxygens_with_two_or_more_hydrogens": 1, "silicons_with_under_four_anions": 0, "quench_ps": 14.1, "structure_from_learned_potential": {"lattice_angstrom": [[11.0, 0.0, 0.0], [-5.5, 9.526, 0.0], [0.0, 0.0, 27.797]], "sites_fractional": [["Mo", 0.1683, 0.6552, 0.0508], ["S", 0.8342, 0.3207, 0.9952], ["S", 0.833, 0.3189, 0.1064], ["Mo", 0.334, 0.9872, 0.0506], ["S", 0.001, 0.6543, 0.9951], ["S", 0.0021, 0.6564, 0.1068], ["Mo", 0.1666, 0.1523, 0.0507], ["S", 0.834, 0.8206, 0.9949], ["S", 0.8349, 0.8215, 0.1069], ["Mo", 0.3343, 0.4873, 0.0509], ["S", 0.0003, 0.154, 0.9949], ["S", 0.001, 0.1539, 0.1068], ["Mo", 0.5011, 0.8218, 0.0506], ["S", 0.1678, 0.4876, 0.995], ["S", 0.1678, 0.4881, 0.1065], ["Mo", 0.5013, 0.3198, 0.0511], ["S", 0.1676, 0.9871, 0.9947], ["S", 0.1676, 0.9873, 0.1067], ["Mo", 0.6684, 0.6547, 0.0512], ["S", 0.3335, 0.3193, 0.9954], ["S", 0.3338, 0.3193, 0.1063], ["Mo", 0.8335, 0.9872, 0.0507], ["S", 0.5014, 0.6545, 0.9953], ["S", 0.5011, 0.6554, 0.1065], ["Mo", 0.6666, 0.1528, 0.0507], ["S", 0.3344, 0.8212, 0.9947], ["S", 0.3348, 0.8218, 0.1066], ["Mo", 0.8354, 0.4877, 0.0515], ["S", 0.501, 0.1539, 0.9948], ["S", 0.5004, 0.1533, 0.1068], ["Mo", 0.0012, 0.8215, 0.0506], ["S", 0.6701, 0.4874, 0.9961], ["S", 0.6675, 0.4875, 0.1073], ["Mo", 0.0008, 0.3202, 0.0508], ["S", 0.6672, 0.9874, 0.9946], ["S", 0.6668, 0.9873, 0.1067], ["O", 0.3546, 0.234, 0.7415], ["O", 0.3598, 0.4764, 0.1979], ["O", 0.6861, 0.8814, 0.7973], ["O", 0.3936, 0.8239, 0.4245], ["Si", 0.7326, 0.2701, 0.756], ["O", 0.758, 0.2503, 0.6997], ["O", 0.783, 0.0968, 0.6262], ["O", 0.0275, 0.7022, 0.5932], ["Si", 0.2413, 0.1565, 0.3652], ["Si", 0.7716, 0.0313, 0.7722], ["Zr", 0.5493, 0.554, 0.8278], ["O", 0.8328, 0.7306, 0.7015], ["Si", 0.2778, 0.5613, 0.7741], ["Zr", 0.8348, 0.2988, 0.3475], ["O", 0.0884, 0.8847, 0.6631], ["O", 0.4457, 0.6014, 0.4006], ["O", 0.1701, 0.8549, 0.482], ["O", 0.3692, 0.3028, 0.3411], ["O", 0.5181, 0.5636, 0.5882], ["O", 0.062, 0.1071, 0.8767], ["O", 0.1929, 0.6597, 0.2755], ["O", 0.6344, 0.6086, 0.7641], ["O", 0.5106, 0.8849, 0.8599], ["O", 0.7564, 0.594, 0.564], ["O", 0.533, 0.3656, 0.2382], ["Zr", 0.3321, 0.9638, 0.4424], ["Zr", 0.7362, 0.7944, 0.4549], ["O", 0.9911, 0.2458, 0.6882], ["O", 0.3295, 0.514, 0.2955], ["O", 0.8011, 0.4397, 0.3828], ["O", 0.4922, 0.998, 0.6593], ["Si", 0.8209, 0.9815, 0.6039], ["Zr", 0.3734, 0.8801, 0.8119], ["O", 0.6301, 0.8519, 0.3953], ["O", 0.031, 0.018, 0.7251], ["O", 0.9197, 0.0505, 0.5577], ["Si", 0.5996, 0.5447, 0.5434], ["O", 0.7536, 0.864, 0.3166], ["Si", 0.1557, 0.8223, 0.6264], ["O", 0.7422, 0.6464, 0.3959], ["Si", 0.0083, 0.7412, 0.4731], ["Si", 0.4502, 0.0814, 0.6218], ["O", 0.1294, 0.0625, 0.3242], ["O", 0.9147, 0.8168, 0.4759], ["Si", 0.8234, 0.1562, 0.6799], ["Si", 0.8963, 0.5792, 0.563], ["Si", 0.5553, 0.7057, 0.6163], ["O", 0.9577, 0.1361, 0.281], ["Si", 0.0037, 0.1732, 0.4164], ["O", 0.9299, 0.6709, 0.3281], ["O", 0.4331, 0.2034, 0.6502], ["O", 0.7912, 0.0151, 0.8776], ["O", 0.2086, 0.7427, 0.662], ["O", 0.5703, 0.458, 0.6884], ["Si", 0.8613, 0.0954, 0.5116], ["O", 0.4325, 0.1336, 0.4807], ["O", 0.2098, 0.6505, 0.8023], ["O", 0.8375, 0.4147, 0.5778], ["Si", 0.7518, 0.9657, 0.3579], ["O", 0.7666, 0.0175, 0.715], ["O", 0.1992, 0.1931, 0.2421], ["O", 0.7101, 0.1337, 0.7869], ["Si", 0.674, 0.4564, 0.268], ["O", 0.5192, 0.4803, 0.9045], ["O", 0.9746, 0.2941, 0.8645], ["O", 0.5279, 0.3702, 0.4319], ["O", 0.2925, 0.9586, 0.6003], ["O", 0.9635, 0.2821, 0.3938], ["O", 0.3369, 0.6131, 0.7223], ["Si", 0.3418, 0.6667, 0.2865], ["O", 0.9861, 0.4879, 0.2012], ["Zr", 0.9867, 0.5437, 0.2673], ["O", 0.6153, 0.6432, 0.4974], ["O", 0.5012, 0.3834, 0.5259], ["O", 0.5754, 0.1691, 0.5809], ["O", 0.9012, 0.9469, 0.6437], ["O", 0.7403, 0.9556, 0.4858], ["O", 0.8657, 0.4078, 0.7786], ["O", 0.4242, 0.727, 0.6187], ["Zr", 0.3624, 0.3783, 0.2572], ["O", 0.4582, 0.3391, 0.8266], ["Si", 0.4416, 0.2217, 0.7883], ["O", 0.6851, 0.3238, 0.4996], ["O", 0.6278, 0.5356, 0.31], ["O", 0.4549, 0.7488, 0.2435], ["Zr", 0.3954, 0.7929, 0.6818], ["O", 0.9886, 0.5728, 0.8727], ["Si", 0.6533, 0.8747, 0.8553], ["O", 0.1463, 0.3978, 0.7758], ["Si", 0.661, 0.6244, 0.7066], ["O", 0.5986, 0.7037, 0.6732], ["O", 0.8882, 0.015, 0.3941], ["O", 0.4093, 0.7592, 0.3352], ["Si", 0.9411, 0.1356, 0.8552], ["O", 0.9802, 0.9184, 0.2532], ["O", 0.2793, 0.3207, 0.676], ["O", 0.5932, 0.2771, 0.7634], ["Si", 0.7197, 0.2702, 0.5502], ["O", 0.16, 0.2023, 0.4039], ["O", 0.4435, 0.8835, 0.7527], ["Si", 0.4563, 0.7533, 0.3893], ["O", 0.7181, 0.0871, 0.3449], ["Zr", 0.8356, 0.7569, 0.2892], ["O", 0.9529, 0.6069, 0.5078], ["O", 0.683, 0.8377, 0.5885], ["O", 0.3885, 0.57, 0.8143], ["O", 0.9922, 0.3932, 0.3027], ["O", 0.8028, 0.5988, 0.2416], ["O", 0.6374, 0.7283, 0.8724], ["Si", 0.4193, 0.31, 0.6862], ["O", 0.798, 0.1889, 0.5313], ["Si", 0.0673, 0.0793, 0.273], ["O", 0.9321, 0.1135, 0.7955], ["Zr", 0.5231, 0.4822, 0.3784], ["O", 0.3722, 0.064, 0.8102], ["O", 0.7565, 0.3789, 0.2869], ["Si", 0.8658, 0.6065, 0.3828], ["O", 0.9901, 0.174, 0.474], ["Si", 0.5337, 0.3015, 0.4835], ["Si", 0.9585, 0.8902, 0.686], ["Zr", 0.0166, 0.4612, 0.8248], ["O", 0.2936, 0.0574, 0.3893], ["Zr", 0.1299, 0.2289, 0.7257], ["O", 0.9984, 0.6862, 0.4179], ["H", 0.2768, 0.4721, 0.1848], ["H", 0.9952, 0.2373, 0.2819], ["H", 0.909, 0.4238, 0.1813], ["H", 0.4433, 0.6896, 0.2162], ["H", 0.1582, 0.1756, 0.8703], ["H", 0.4662, 0.3858, 0.9166], ["H", 0.9828, 0.6001, 0.905], ["H", 0.5317, 0.5469, 0.9296]]}, "structure_after_r2scan": {"lattice_angstrom": [[11.0, 0.0, 0.0], [-5.5, 9.526, 0.0], [0.0, 0.0, 27.797]], "sites_fractional": [["Mo", 0.1676, 0.6434, 0.0509], ["S", 0.8339, 0.3097, 0.9947], ["S", 0.8329, 0.3078, 0.1067], ["Mo", 0.3334, 0.9763, 0.0509], ["S", 0.0005, 0.643, 0.9949], ["S", 0.0015, 0.6448, 0.107], ["Mo", 0.1664, 0.1422, 0.0508], ["S", 0.8333, 0.8095, 0.9946], ["S", 0.8343, 0.8103, 0.1073], ["Mo", 0.3338, 0.4758, 0.0511], ["S", 0.9996, 0.1425, 0.9946], ["S", 0.0002, 0.1425, 0.1072], ["Mo", 0.5005, 0.8105, 0.0509], ["S", 0.1673, 0.4761, 0.9947], ["S", 0.167, 0.4762, 0.1068], ["Mo", 0.501, 0.3094, 0.0512], ["S", 0.1668, 0.9762, 0.9945], ["S", 0.1668, 0.9763, 0.1072], ["Mo", 0.6681, 0.6431, 0.0514], ["S", 0.3334, 0.3085, 0.9951], ["S", 0.3334, 0.3083, 0.107], ["Mo", 0.8332, 0.9761, 0.0508], ["S", 0.501, 0.6437, 0.9956], ["S", 0.5008, 0.6436, 0.1071], ["Mo", 0.6664, 0.1422, 0.0507], ["S", 0.3336, 0.81, 0.9946], ["S", 0.3337, 0.8099, 0.1073], ["Mo", 0.8346, 0.4765, 0.0514], ["S", 0.5002, 0.1429, 0.9946], ["S", 0.5002, 0.1424, 0.1072], ["Mo", 0.0004, 0.8102, 0.0508], ["S", 0.6694, 0.4764, 0.9956], ["S", 0.6676, 0.4761, 0.1078], ["Mo", 0.0005, 0.3091, 0.0508], ["S", 0.6667, 0.9761, 0.9945], ["S", 0.6668, 0.9762, 0.1072], ["O", 0.3608, 0.2434, 0.7412], ["O", 0.3441, 0.4736, 0.1994], ["O", 0.6926, 0.8889, 0.7968], ["O", 0.3894, 0.8223, 0.4256], ["Si", 0.7375, 0.2774, 0.7554], ["O", 0.7603, 0.2559, 0.6989], ["O", 0.7877, 0.1031, 0.6254], ["O", 0.0295, 0.7053, 0.5945], ["Si", 0.2394, 0.155, 0.3651], ["Si", 0.7753, 0.0387, 0.7714], ["Zr", 0.5562, 0.561, 0.8279], ["O", 0.8334, 0.739, 0.7001], ["Si", 0.2847, 0.5676, 0.7741], ["Zr", 0.8275, 0.297, 0.347], ["O", 0.0917, 0.8867, 0.6646], ["O", 0.4419, 0.6006, 0.4013], ["O", 0.1678, 0.8598, 0.4817], ["O", 0.3662, 0.301, 0.3408], ["O", 0.5199, 0.5701, 0.589], ["O", 0.0714, 0.1162, 0.8739], ["O", 0.1876, 0.6561, 0.2758], ["O", 0.637, 0.6165, 0.7634], ["O", 0.5179, 0.8922, 0.8595], ["O", 0.7567, 0.5957, 0.5654], ["O", 0.5269, 0.3664, 0.2373], ["Zr", 0.3333, 0.9666, 0.4436], ["Zr", 0.732, 0.795, 0.4544], ["O", 0.9941, 0.2525, 0.6883], ["O", 0.3248, 0.5113, 0.2979], ["O", 0.7951, 0.4393, 0.3826], ["O", 0.496, 0.0051, 0.6606], ["Si", 0.8277, 0.9891, 0.6033], ["Zr", 0.3785, 0.8862, 0.812], ["O", 0.6251, 0.8515, 0.3954], ["O", 0.0342, 0.0247, 0.7251], ["O", 0.9225, 0.0565, 0.5562], ["Si", 0.6004, 0.5479, 0.5445], ["O", 0.746, 0.8615, 0.3163], ["Si", 0.1593, 0.8255, 0.6276], ["O", 0.7376, 0.6466, 0.3956], ["Si", 0.0058, 0.7449, 0.4728], ["Si", 0.4529, 0.0869, 0.6226], ["O", 0.1286, 0.0559, 0.3246], ["O", 0.9122, 0.8205, 0.4748], ["Si", 0.8267, 0.1625, 0.6792], ["Si", 0.8983, 0.5834, 0.5638], ["Si", 0.5591, 0.7144, 0.6159], ["O", 0.9545, 0.1324, 0.2854], ["Si", 0.9993, 0.1726, 0.4147], ["O", 0.9244, 0.6702, 0.3281], ["O", 0.4361, 0.2097, 0.6505], ["O", 0.7996, 0.022, 0.8766], ["O", 0.2144, 0.7474, 0.663], ["O", 0.572, 0.4672, 0.6872], ["Si", 0.8597, 0.0979, 0.5105], ["O", 0.4345, 0.1365, 0.4821], ["O", 0.216, 0.6565, 0.8017], ["O", 0.8413, 0.4184, 0.5777], ["Si", 0.7458, 0.9646, 0.3575], ["O", 0.7691, 0.0233, 0.7142], ["O", 0.1926, 0.192, 0.2434], ["O", 0.7123, 0.1397, 0.786], ["Si", 0.6677, 0.4548, 0.2675], ["O", 0.5163, 0.4846, 0.9045], ["O", 0.9814, 0.3016, 0.8642], ["O", 0.5255, 0.3723, 0.4329], ["O", 0.2951, 0.9633, 0.6015], ["O", 0.9597, 0.2814, 0.3916], ["O", 0.3423, 0.6173, 0.722], ["Si", 0.336, 0.663, 0.2877], ["O", 0.9812, 0.4799, 0.2013], ["Zr", 0.9817, 0.5416, 0.2667], ["O", 0.6155, 0.6444, 0.498], ["O", 0.5007, 0.3859, 0.5275], ["O", 0.5781, 0.1744, 0.5815], ["O", 0.9133, 0.9589, 0.6424], ["O", 0.7377, 0.9571, 0.4854], ["O", 0.8728, 0.4138, 0.7777], ["O", 0.4309, 0.7411, 0.6171], ["Zr", 0.3559, 0.3772, 0.2576], ["O", 0.4632, 0.3454, 0.8269], ["Si", 0.4484, 0.2306, 0.7877], ["O", 0.6864, 0.3306, 0.5002], ["O", 0.6226, 0.5332, 0.3101], ["O", 0.4492, 0.7431, 0.2444], ["Zr", 0.4028, 0.799, 0.682], ["O", 0.9904, 0.5764, 0.8722], ["Si", 0.6605, 0.8817, 0.8548], ["O", 0.1533, 0.4041, 0.7763], ["Si", 0.6621, 0.6328, 0.706], ["O", 0.5984, 0.7132, 0.6735], ["O", 0.8829, 0.0138, 0.3933], ["O", 0.404, 0.7586, 0.3358], ["Si", 0.9481, 0.1436, 0.8539], ["O", 0.9752, 0.9161, 0.2538], ["O", 0.2813, 0.3268, 0.6757], ["O", 0.6009, 0.2896, 0.763], ["Si", 0.7214, 0.2746, 0.5504], ["O", 0.1555, 0.2006, 0.4025], ["O", 0.4511, 0.887, 0.7534], ["Si", 0.4514, 0.7519, 0.3899], ["O", 0.7098, 0.0849, 0.3446], ["Zr", 0.8286, 0.7547, 0.2889], ["O", 0.9531, 0.613, 0.5085], ["O", 0.6909, 0.8432, 0.5887], ["O", 0.3953, 0.578, 0.8146], ["O", 0.9847, 0.3909, 0.3021], ["O", 0.7968, 0.5973, 0.2413], ["O", 0.6452, 0.7356, 0.8722], ["Si", 0.4221, 0.3177, 0.6858], ["O", 0.7953, 0.1904, 0.5303], ["Si", 0.0633, 0.0758, 0.2746], ["O", 0.9364, 0.1228, 0.7942], ["Zr", 0.5188, 0.4813, 0.3787], ["O", 0.3806, 0.0721, 0.8087], ["O", 0.7498, 0.3772, 0.2865], ["Si", 0.8613, 0.6065, 0.3828], ["O", 0.9864, 0.1761, 0.4723], ["Si", 0.5334, 0.3052, 0.4848], ["Si", 0.9629, 0.8977, 0.6858], ["Zr", 0.0231, 0.4684, 0.8243], ["O", 0.2962, 0.0606, 0.3903], ["Zr", 0.1331, 0.2364, 0.7256], ["O", 0.9939, 0.6861, 0.4181], ["H", 0.2609, 0.4662, 0.1849], ["H", 0.9904, 0.2333, 0.2843], ["H", 0.9079, 0.4068, 0.1823], ["H", 0.4333, 0.6811, 0.2175], ["H", 0.1672, 0.1884, 0.8689], ["H", 0.4546, 0.3889, 0.9144], ["H", 0.9891, 0.608, 0.9043], ["H", 0.52, 0.5493, 0.929]]}, "definitions": "The barrier for holes is the channel's valence edge less the insulator's, and that for electrons is the insulator's conduction edge less the channel's. By our own rule, the glass's valence edge passes over one filled level for every 20 anions, which in oxides usually puts it 0.2 to 0.7 eV under the highest, and with nitrogen can put it further. Its conduction edge passes over up to as many empty levels that are spread over fewer than ten atoms.", "run_times": ["r²SCAN and HSE06 on the channel in our DFT code, 2 runs (3 to 12 atoms): 8 to 30 s each on 16 vCPUs (AMD EPYC, Intel Xeon).", "melt, quench and vibrations of the glass with PET-MAD, 6 runs (111 atoms): 1,100 to 2,789 s each on 4 vCPUs (AMD EPYC, Intel Xeon).", "r²SCAN relaxation of the glass in our DFT code, 6 runs (111 atoms): 137 to 367 s each on 16 vCPUs (AMD EPYC, Intel Xeon).", "levels of the glass in our DFT code, once with HSE06 and twice with dielectric-dependent PBE0, 6 runs (111 atoms): 236 to 490 s each on 16 vCPUs (AMD EPYC, Intel Xeon).", "melt and quench of the film with PET-MAD, 16 runs (132 atoms): 725 to 1,643 s each on 4 vCPUs (AMD EPYC, Intel Xeon).", "relaxation of the sheet on the film with PET-MAD and D3, 16 runs (168 atoms): 582 to 965 s each on 4 vCPUs (AMD EPYC).", "r²SCAN+rVV10 relaxation of the stack in our DFT code, 16 runs (168 atoms): 53 to 144 s each on 16 vCPUs (AMD EPYC, Intel Xeon)."]}